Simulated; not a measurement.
{"formula": "SmIrSi3", "space_group": "I4mm", "property": "Bader charges", "method": {"name": "r²SCAN, with Bader's analysis of the density", "program": "our DFT code", "known_error": "In our tests on ten compounds of lanthanides with 4f in the core, our DFT code's charge on the lanthanide was 0.03 to 0.08 e higher than VASP's, and no other element's differed by more."}, "notes": ["Sites are numbered by element in the order of the structure's list, and are given only where an element's atoms differ by 0.05 e or more.", "A Bader charge is not an oxidation state: in a salt it's usually smaller, and in an alloy it also counts how the atoms share the space.", "Our own script averages the atoms' charges, and gives any maximum of the density on a bond between two like atoms of a non-metal or metalloid to those atoms.", "Electrons between the atoms, as in an electride, count as an atom's unless the density has a maximum there.", "The values leave out spin–orbit coupling.", "The remaining notes are on the crystal's structure and ground state.", "Sm is calculated as trivalent, with its 4f electrons held in the core, so their moment and levels are left out. Its PAW file is pslibrary's, regenerated with an added f projector that was set by agreement with VASP.", "The ground state's values with spin–orbit coupling are our DFT code's without it, plus the changes that VASP finds in r²SCAN, since our DFT code can't add it with our PAW files that hold 4f electrons in the core."], "structure": {"cell": {"a": 4.214, "c": 9.797}, "sites": [["Sm", "2a", 0, 0, 0], ["Ir", "2a", 0, 0, 0.3444], ["Si", "2a", 0, 0, 0.5836], ["Si", "4b", 0, 0.5, 0.2343]], "relaxed_in": "r²SCAN", "starting_structure": "a calculated one from the Materials Project"}, "values": {"mean_charges_e": {"Sm": 1.64, "Ir": -2.51, "Si": 0.29}, "charges_of_unlike_sites_e": {"Si1": -0.21, "Si2": 0.54}, "mean_basin_volumes_Å3": {"Sm": 17.6, "Ir": 25.7, "Si": 14.6}}, "ground_state": {"method": "r²SCAN", "program": "our DFT code", "energy_above_hull_meV_per_atom": 0, "magnetic_order_without_4f_moments": "none"}, "run_times": {"this_property": ["Our DFT code, r²SCAN single point with Bader charges (5 atoms, 1,125 k-points): 16 s on 4 vCPUs (AMD EPYC)."]}}